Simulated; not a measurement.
{"formula": "Y(CH3ON)2(HCO2)3", "space_group": "C2", "property": "electric field gradients and quadrupole couplings", "method": {"name": "r²SCAN", "program": "dft", "known_error": "In our tests on 74 crystals, 83 quadrupole couplings of various elements lay typically 10% from the measured ones, and within 25% four times in five, though small ones can be far off."}, "notes": ["The gradients are for atoms at rest. Vzz is the tensor's principal value of largest size. A coupling is the size of eQVzz/h, for the isotope's tabulated quadrupole moment Q (Stone, IAEA, INDC(NDS)-0833, 2021). A site's number counts its element's sites in the structure's order.", "Our tests had no ²H, and no ¹⁴N in a molecule. Where water or a CH₃, NH₃ or NH₄ group turns, a measured coupling is an average, and can be far smaller.", "The remaining notes are on the crystal's structure and ground state.", "Another structure of this formula may hold other molecules, as an isomer does, and then isn't a form of the same compound.", "The gap in r²SCAN is typically 20 to 30% too narrow, by our tests."], "caution": "The crystal's structure or ground state is in some doubt; see the notes after the results.", "structure": {"cell": {"a": 11.301, "b": 7.071, "c": 6.531, "beta": 108.93}, "sites": [["N", "4c", 0.1508, 0, 0.9696], ["H", "2a", 0, 0.6018, 0], ["H", "4c", 0.0125, 0.9773, 0.6817], ["H", "4c", 0.1246, 0.1366, 0.9737], ["H", "4c", 0.1884, 0.1495, 0.3896], ["H", "4c", 0.2189, 0.9413, 0.0968], ["Y", "2b", 0, 0.5179, 0.5], ["C", "2a", 0, 0.4473, 0], ["C", "4c", 0.089, 0.9001, 0.799], ["C", "4c", 0.2394, 0.2207, 0.5432], ["O", "4c", 0.0037, 0.3637, 0.8316], ["O", "4c", 0.1123, 0.7326, 0.7672], ["O", "4c", 0.147, 0.6871, 0.3706], ["O", "4c", 0.1767, 0.3313, 0.6202]], "relaxed_in": "r²SCAN", "starting_structure": "a measured one from the Crystallography Open Database"}, "values": {"sites": {"N": {"Vzz_1e21_V_per_m2": -5.33, "asymmetry": 0.25, "Vzz_axis": "at 89° to the line to its nearest atom, an H", "isotope": "14N", "quadrupole_coupling_size_MHz": 2.63, "highest_NQR_line_MHz": 2.14}, "H1": {"Vzz_1e21_V_per_m2": 2.64, "asymmetry": 0.06, "isotope": "2H", "quadrupole_coupling_size_MHz": 0.183, "highest_NQR_line_MHz": 0.14}, "H2": {"Vzz_1e21_V_per_m2": 2.62, "asymmetry": 0.07, "isotope": "2H", "quadrupole_coupling_size_MHz": 0.181, "highest_NQR_line_MHz": 0.139}, "H3": {"Vzz_1e21_V_per_m2": 3.44, "asymmetry": 0.15, "isotope": "2H", "quadrupole_coupling_size_MHz": 0.237, "highest_NQR_line_MHz": 0.187}, "H4": {"Vzz_1e21_V_per_m2": 2.55, "asymmetry": 0.04, "isotope": "2H", "quadrupole_coupling_size_MHz": 0.176, "highest_NQR_line_MHz": 0.134}, "H5": {"Vzz_1e21_V_per_m2": 3.14, "asymmetry": 0.16, "isotope": "2H", "quadrupole_coupling_size_MHz": 0.217, "highest_NQR_line_MHz": 0.171}, "Y": {"Vzz_1e21_V_per_m2": 2.48, "asymmetry": 0.74}, "C1": {"Vzz_1e21_V_per_m2": 4.54, "asymmetry": 0.56}, "C2": {"Vzz_1e21_V_per_m2": 3.96, "asymmetry": 0.45}, "C3": {"Vzz_1e21_V_per_m2": 4.15, "asymmetry": 0.45}, "O1": {"Vzz_1e21_V_per_m2": -11.7, "asymmetry": 0.61, "isotope": "17O", "quadrupole_coupling_size_MHz": 7.22, "highest_NQR_line_MHz": 2.04}, "O2": {"Vzz_1e21_V_per_m2": -12.4, "asymmetry": 0.72, "isotope": "17O", "quadrupole_coupling_size_MHz": 7.69, "highest_NQR_line_MHz": 2.13}, "O3": {"Vzz_1e21_V_per_m2": -12.8, "asymmetry": 0.43, "isotope": "17O", "quadrupole_coupling_size_MHz": 7.94, "highest_NQR_line_MHz": 2.3}, "O4": {"Vzz_1e21_V_per_m2": -11.7, "asymmetry": 0.72, "isotope": "17O", "quadrupole_coupling_size_MHz": 7.22, "highest_NQR_line_MHz": 2.0}}}, "ground_state": {"method": "r²SCAN", "program": "dft", "energy_above_hull_meV_per_atom": 121, "magnetic_order": "none"}, "notes_on_the_results": {"notes": ["By Löwdin's projections, N's p orbital along the axis of Vzz holds 1.57 electrons, and the two across it 1.30 each on average. These counts move charge from anions to cations, so they compare only between sites with like neighbours, and to about 0.03 electron. In our tests such counts followed large changes of a gradient, but not always those of about 10%.", "The remaining notes are on the crystal's structure and ground state.", "Another structure of this formula, a measured one (COD 1562659) in space group C222_1, lies 6 meV per atom below the crystal."]}, "run_times": {"this_property": ["r²SCAN single point with electric field gradients (25 atoms, 180 k-points): 11 s on 16 vCPUs (AMD EPYC).", "r²SCAN single point (25 atoms, 180 k-points): 12 s on 16 vCPUs (AMD EPYC).", "Together these used 6.1 vCPU-minutes."]}}